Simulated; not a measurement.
{"property": "core-level binding energies and their shifts (XPS)", "surface": "bare Mo(110)", "species": "HfCl4 (hafnium tetrachloride), adsorbed whole. Its Hf is bonded to 4 Mo of the surface; 3 of its Cl are each bonded to 1 Mo of the surface; 1 of its Cl is bonded to 2 Mo of the surface.", "structure_from": "r²SCAN+rVV10 in our DFT code relaxed it, after a search with a learned potential. It's the lowest structure found in which the adsorbate stays whole, and its reactions, which may lead lower, weren't searched for. In that functional it lies at -3.23 eV from the clean slab and the free adsorbate.", "series": ["Core levels after adsorption of compounds of Hf on bare Mo(110), changing the ligands", "Core levels after adsorption of the compounds MCl4 on bare Mo(110), changing the central atom M", "Core levels after adsorption of HfCl4 on the close-packed faces of bare metals, changing the metal", "Core levels after adsorption of HfCl4 on the metals, nitrides and oxides that meet in selective deposition, changing the surface"], "slab": "The slab was cut from the bulk crystal, with 4 atomic layers. The lowest 2 are held at the bulk's places. Here its cell has 64 Mo, Hf and 4 Cl in all, on 1.12 nm², which makes 0.89 of the added species per nm².", "definition": "A binding energy is the energy that takes one electron out of that atom's core shell, with the other electrons relaxed and the nuclei held, as in the main line of an X-ray photoelectron spectrum (XPS). It counts from the Fermi level. For a shift from a gas, the clean face's work function is added. A shift is this line less the other, so that a positive one is a higher binding energy. Its initial-state part is the change in the depth of the shell's Kohn–Sham level without a hole, and its final-state part is the rest, which is negative where the hole is better screened. Satellites, multiplets and vibrations are left out.", "method": "Plane-wave PAW DFT in VASP 6.6.1, in r²SCAN, RPBE and PBEsol, all on that one structure, with a cutoff of 450 eV, real-space projectors, Gaussian smearing of 0.15 eV, a Γ-centred 3×3 mesh, and the Coulomb kernel cut off across the vacuum. The PAW files are Mo_sv, Hf_sv_GW and Cl_GW. Each energy is the difference of two self-consistent total energies, with and without the hole (ΔSCF). The hole is spherical and has no spin, and the rest of the core is frozen. The runs have no spin. The electron goes to the Fermi level. Our own classical correction, for a charge and its mirror image with the calculated dipole, takes out the repulsion of the hole's periodic images. Charges are Bader's, from critic2, and count the hole's own. They're only a rough guide to a shift, since a hole makes its atom's basin swell, and the border between two atoms of one element moves easily. So a species' gain of Bader electrons overstates what the hole draws from the slab, most of all where its atom is bonded to the surface. A bond here is a distance within about 0.4 Å of the sum of two covalent radii.", "scale": "The calculation gives only differences, so each functional is made to match one measured line of each element, which no shift depends on: Hf 4f7/2 at 14.2 eV from the Fermi level in hafnium (as given by the X-Ray Data Booklet); Cl 2p3/2 at 207.39 eV in HCl gas (as given by Beach, 1985); Mo 3d5/2 at 227.9 eV from the Fermi level in molybdenum (as given by the X-Ray Data Booklet).", "known_errors": "Our lab check was on faces of metals, clean and with atoms or small molecules. r²SCAN missed 19 measured shifts of the substrate's own top atoms by 0.07 eV on average, or 20% of their mean size (RPBE by 0.06 eV and PBEsol by 0.06 eV), and by 0.1 at most, and had the right sign in 15 of the 15 of 0.2 eV or more. It missed 34 binding energies by 0.20 eV on average, or 0.05% (RPBE by 0.26 eV and PBEsol by 0.27 eV), and by 0.7 at most. In a change of those from one species or surface to another it missed by 0.29 eV, or 23% of the changes' mean size. That met our own marks. It had no case like this one, with such a species on this sort of substrate, so these values' errors may be larger. A transition metal's own line in a compound is less sure: r²SCAN missed 6 measured shifts of Ti, Cr, Fe and Co between gases by 0.45 eV on average, or 18% (HSE06 by 0.30 eV). The scale of Hf is set in a metallic crystal, and carries over to other materials less well. On such scales r²SCAN's binding energies of gases were off from measurements by -0.1 to +0.1 eV for Sn, -1.2 to -0.3 eV for Ti, -1.1 to -0.3 eV for Cr, +0.3 to +0.4 eV for Fe and +0.2 to +0.9 eV for Co (at most 0.3%), and no other element was tested. A distance between such a line and another element's has that error too, and shifts between like compounds should be surer. On the molecules by which we chose the PAW files, r²SCAN's shifts differed on average from those of all-electron PySCF, whose whole core relaxes, by 0.04 eV for Hf (2%; 3 molecules; 0.25 eV in the final-state part alone), 0.09 eV for Cl (3%; 7 molecules; 0.03 eV in the final-state part alone) and 0.17 eV for Mo (3%; 4 molecules; 0.04 eV in the final-state part alone). In tests on Al, Cu or Ru, a line moved by 0.02 eV on average and 0.07 at most with the holes twice as far apart, at the same coverage (6 holes, in PBEsol); by 0.01 eV on average and 0.02 at most with a finer k-mesh (6 holes, in PBEsol); by 0.04 eV on average and 0.14 at most with a cutoff of 600 eV and exact projectors (6 holes, in r²SCAN). At the top of a tall species the holes' distance moved one by 0.11 eV. No thicker slab of a metal was tested. No shift of a surface species from a free molecule was checked against measurements, and such a one also has the error of the face's vacuum level. The lines are for this coverage, and include the field of the species in the other cells. In three PBEsol tests outside metals, a quarter of the coverage moved a line by 0.14 to 0.37 eV, or 14 to 27% of the species' change to the vacuum level. A line also depends on its structure: bonds 0.02 Å shorter moved one molecule's Hf 4f by 0.22 eV.", "substrate": {"about": "Its own lines are of a hole in a supercell of 64 atoms of the bulk crystal, at the slab's calculated lattice. The scales' crystals have lattices of their own, so even a pure metal's line can differ a little from the one that sets its scale.", "binding_energy_eV": {"Mo 3d5/2": {"r²SCAN": 227.9, "RPBE": 227.9, "PBEsol": 227.9}}, "clean_face's_work_function_eV": {"r²SCAN": 4.63, "RPBE": 4.45, "PBEsol": 4.74}, "work_function_with_the_species_in_r²SCAN_eV": 4.25}, "lines": [{"line": "Hf 4f7/2", "atom": "Hf1", "which_is": "Hf in HfCl4, bonded to 4 Cl, and to 4 Mo of the surface", "atoms_like_it_with_itself": 1, "bond_lengths_ang": {"Cl": [2.47, 2.49, 2.49, 2.69], "surface Mo": [2.73, 2.81, 3.04, 3.1]}, "height_over_the_clean_face's_outermost_heavy_atom_ang": 2.3, "binding_energy_eV": {"r²SCAN": 15.2, "RPBE": 15.13, "PBEsol": 15.07}, "shifts": [{"from": "free HfCl4's Hf bonded to 4 Cl", "eV": {"r²SCAN": -4.44, "RPBE": -4.34, "PBEsol": -4.07}, "initial-state_part_in_r²SCAN_eV": -1.13, "final-state_part_in_r²SCAN_eV": -3.31}], "in_r²SCAN": {"bader_charge_without_and_with_the_hole_e": [1.65, 1.23], "species'_gain_of_bader_electrons_with_the_hole": 1.29, "correction_for_the_hole's_images_already_included_eV": 0.0}}, {"line": "Cl 2p3/2", "atom": "Cl2", "which_is": "Cl in HfCl4, bonded to Hf, and to 2 Mo of the surface", "atoms_like_it_with_itself": 1, "bond_lengths_ang": {"Hf": [2.69], "surface Mo": [2.57, 2.72]}, "height_over_the_clean_face's_outermost_heavy_atom_ang": 2.2, "binding_energy_eV": {"r²SCAN": 199.56, "RPBE": 199.54, "PBEsol": 199.57}, "shifts": [{"from": "free HfCl4's Cl bonded to Hf", "eV": {"r²SCAN": -1.94, "RPBE": -2.04, "PBEsol": -1.83}, "initial-state_part_in_r²SCAN_eV": 0.93, "final-state_part_in_r²SCAN_eV": -2.87}], "in_r²SCAN": {"bader_charge_without_and_with_the_hole_e": [-0.69, -0.12], "species'_gain_of_bader_electrons_with_the_hole": 0.57, "correction_for_the_hole's_images_already_included_eV": 0.0}}, {"line": "Cl 2p3/2", "atom": "Cl3", "which_is": "Cl in HfCl4, bonded to Hf, and to Mo of the surface", "atoms_like_it_with_itself": 3, "bond_lengths_ang": {"Hf": [2.47], "surface Mo": [2.61]}, "height_over_the_clean_face's_outermost_heavy_atom_ang": 2.7, "binding_energy_eV": {"r²SCAN": 199.07, "RPBE": 199.08, "PBEsol": 199.09}, "shifts": [{"from": "free HfCl4's Cl bonded to Hf", "eV": {"r²SCAN": -2.43, "RPBE": -2.5, "PBEsol": -2.31}, "initial-state_part_in_r²SCAN_eV": 0.14, "final-state_part_in_r²SCAN_eV": -2.57}], "in_r²SCAN": {"bader_charge_without_and_with_the_hole_e": [-0.68, -0.07], "species'_gain_of_bader_electrons_with_the_hole": 0.63, "range_of_the_like_atoms'_initial-state_shifts_from_this_one_eV": [-0.02, 0.24], "correction_for_the_hole's_images_already_included_eV": -0.02}}, {"line": "Mo 3d5/2", "atom": "Mo4", "which_is": "surface Mo bonded to 10 Mo, and to Cl and Hf of the species", "atoms_like_it_with_itself": 4, "bond_lengths_ang": {"Mo": "2.70 to 3.23", "species Cl": [2.55], "species Hf": [2.81]}, "height_over_the_clean_face's_outermost_heavy_atom_ang": 0.1, "binding_energy_eV": {"r²SCAN": 227.76, "RPBE": 227.76, "PBEsol": 227.76}, "shifts": [{"from": "the substrate's own line", "eV": {"r²SCAN": -0.13, "RPBE": -0.14, "PBEsol": -0.13}, "initial-state_part_in_r²SCAN_eV": -0.06, "final-state_part_in_r²SCAN_eV": -0.07}], "in_r²SCAN": {"bader_charge_without_and_with_the_hole_e": [0.07, -0.37], "range_of_the_like_atoms'_initial-state_shifts_from_this_one_eV": [-0.17, 0.16], "correction_for_the_hole's_images_already_included_eV": 0.0}}, {"line": "Mo 3d5/2", "atom": "Mo5", "which_is": "surface Mo bonded to 10 Mo, and to Cl of the species", "atoms_like_it_with_itself": 1, "bond_lengths_ang": {"Mo": "2.67 to 3.17", "species Cl": [2.72]}, "height_over_the_clean_face's_outermost_heavy_atom_ang": 0.0, "binding_energy_eV": {"r²SCAN": 227.73, "RPBE": 227.72, "PBEsol": 227.73}, "shifts": [{"from": "the substrate's own line", "eV": {"r²SCAN": -0.16, "RPBE": -0.17, "PBEsol": -0.16}, "initial-state_part_in_r²SCAN_eV": -0.03, "final-state_part_in_r²SCAN_eV": -0.13}], "in_r²SCAN": {"bader_charge_without_and_with_the_hole_e": [0.08, -0.35], "correction_for_the_hole's_images_already_included_eV": 0.0}}], "agreement_of_the_functionals": {"shifts_whose_sign_they_agree_on": 5, "shifts_whose_sign_they_disagree_on": 0, "their_mean_span": "0.15 eV, or 9% of the shifts' mean size"}, "clean_face's_top_atoms'_binding_energies_in_r²SCAN_eV": ["Mo bonded to 10 Mo, 0.0 Å deep: 227.71", "Mo bonded to 14 Mo, 2.1 Å deep: 228.03"], "structure": {"about": "In Å, with z along the outward normal. The atoms with lines are numbered, and the rest of the species and the slab's nearest atoms follow.", "cell_ang": [[10.891, 0.0, 0.0], [-3.63, 10.268, 0.0], [0.0, 0.0, 20.0]], "atoms": ["Hf1 0.00 0.00 0.00", "Cl2 -1.12 -2.45 -0.09", "Cl3 -2.03 1.31 0.49", "Mo4 0.92 1.51 -2.19", "Mo5 0.04 -3.69 -2.21", "Cl 1.40 2.04 0.26", "Cl 2.06 -1.34 0.36", "Mo -0.95 -1.13 -2.29", "Mo 1.82 -1.07 -2.19", "Mo -1.79 1.41 -2.11", "Mo -0.90 -4.95 -4.38", "Mo 0.90 -2.38 -4.38", "Mo 0.90 -6.23 -2.25", "Mo 1.83 2.78 -4.39", "Mo 2.74 -3.66 -2.25", "Mo -0.04 4.08 -2.25", "Mo 0.00 0.20 -4.43", "Mo 3.67 1.47 -2.26", "Mo -2.74 -3.65 -2.28", "Mo 1.81 -4.94 -4.38", "Mo -0.90 2.75 -4.37", "Mo 2.71 0.20 -4.38", "Mo 2.73 4.06 -2.30", "Mo -1.80 -6.24 -2.26", "Mo -1.83 -2.41 -4.41"]}, "run_times": ["the ground state of a slab in VASP, in PBEsol and then RPBE and then r²SCAN (69 atoms): 3,714 s on 16 vCPUs (AMD EPYC).", "a core hole of a slab in VASP, in PBEsol and then RPBE and then r²SCAN, 5 runs (69 atoms): 1,965 to 5,632 s each on 16 vCPUs (AMD EPYC, Intel Xeon)."]}